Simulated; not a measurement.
{"material": "amorphous SiO₂/largely crystalline HfO₂ with an oxide layer of 75% Be and 25% Ti", "family": "dipole layers between amorphous silica and largely crystalline hafnia", "design": {"dopant": "Ti", "codopant": "Be", "share": 75}, "added_cations_1e14_per_cm2": {"Be": 5.44, "Ti": 1.81}, "method": "Learned potentials made this structure. NEP89 quenched the two films, and PET-MAD relaxed them, and then, with every mass set to 25 u, melted the middle of the stack at 5000 K, held it at 3200 K for 4.5 ps, cooled it to 1400 K in 9 ps and then to 100 K, and relaxed it. r²SCAN at 500 eV (PAW, Γ point, dipole correction) then relaxed it for up to 12 steps, towards 0.12 eV/Å. Atoms tagged 0 stayed where the potentials put them, and those tagged 2 moved as one body. The undoped stacks' and crystalline oxides' values were calculated beforehand in the DFT code, with the same PAW files. A threshold shift is the vacuum step of a blank, which is the same stack with a layer of HfO₂, less this stack's.", "check_against_measurements": "This method missed its check: for six elements, differences between mean shifts were 0.32 V off, where 0.25 was allowed and predicting no change gives 0.44. That supports a large change's direction, and not its size. The other quantities are unchecked. No measured shift was compared for Be. Measured with Ti alone, in other stacks: about +0.25 V for 1 nm of its oxide (Maeng et al., Applied Physics Letters 96, 082905, 2010).", "limits": "There is no silicon channel, gate metal or fixed charge, and the layer was put at the interface by hand. The potentials have no explicit long-range electrostatics. PET-MAD's energies favour large dipoles more than r²SCAN's do, so it probably exaggerates differences between layers. The slab's free faces can set its gap. The melt's height is fixed by an assumed volume for each oxide, which the added thickness mostly repeats.", "note": "This is one small glass. Its step scatters from glass to glass by 0.6 to 1.2 V, depending on the layer, so only the mean of many is a prediction. A state's shares are as the DFT code divides it among the atoms, and another division would give other shares.", "zero_of_the_shifts": "The blank only adds HfO₂ to HfO₂, which should shift nothing, yet its vacuum step lies 0.26 ± 0.05 V from that of the stack with no layer, for an unknown cause. So the zero of these shifts is unsure by about that much, and those from the blank were mostly more negative than the measured ones.", "threshold_shift_of_all_cells_V": {"mean": 0.125, "standard_error": 0.074, "cells": 128, "mean_from_the_stack_with_no_layer": 0.389}, "r2SCAN": {"vacuum_step_hafnia_less_silica_eV": -1.268, "slab_gap_eV": 3.253, "highest_filled_state_shares": {"Si": 0.0, "O": 0.93, "Hf": 0.05, "Be": 0.02, "Ti": 0.0}, "lowest_empty_state_shares": {"Si": 0.0, "O": 0.2, "Hf": 0.04, "Be": 0.0, "Ti": 0.76}, "threshold_shift_V": -0.137, "largest_force_left_eV_per_angstrom": 0.107, "dopants": {"Be": {"effective_coordination_number": 3.15, "oxygen_bond_angstrom": 1.573, "share_of_its_oxygens_on_Si": 0.47, "share_of_its_oxygens_on_Hf": 0.58}, "Ti": {"effective_coordination_number": 4.16, "oxygen_bond_angstrom": 1.874, "share_of_its_oxygens_on_Si": 0.22, "share_of_its_oxygens_on_Hf": 0.89}}, "Si_O_Si_bridges": 40, "oxygens_on_one_Si": 15, "O_O_bonds": 0}, "structure_from_the_learned_potentials": {"cell_angstrom": [10.5, 10.5, 28.0], "elements": "Si O Si O O Si Si O Si O O O O Si O Si O O O O Si O Si O O Si Si Si O O O O Si O O Si O O O Si O O O Si O Si O O O O O O O Si Si O O O O O O O Si Si Si O Si O O Si O O O Hf O O O Hf Hf O Hf O O O O O O O O O O Hf O O O Hf O O O Hf O O O O O Hf O O O Hf O Hf O Hf Hf O Hf O O O O O Hf Hf O Hf Hf O O O Hf O Hf Hf O O Hf O O O Hf O Hf Hf O O O Be O Be Ti O O O Be Be Be O O Be Ti O", "tags": "000011000110111111111010000111101010110101001101010011001110000000001100122111212212122122211111112122112221221221221211122211112212211221222111111111111111111111", "positions_angstrom": [[4.75, 7.036, 8.702], [2.42, 5.132, 5.956], [0.911, 1.338, 6.221], [9.968, 1.146, 5.452], [8.595, 2.025, 12.155], [7.209, 5.525, 9.373], [4.015, 5.354, 6.333], [6.361, 6.863, 8.912], [9.177, 10.267, 5.885], [10.201, 7.297, 9.731], [6.662, 0.328, 12.458], [8.077, 5.046, 8.054], [1.132, 10.086, 14.279], [5.154, 10.283, 12.709], [6.054, 4.434, 9.728], [1.147, 9.059, 12.983], [3.857, 3.023, 10.5], [0.538, 7.696, 13.594], [4.476, 0.771, 9.391], [1.492, 9.195, 9.555], [1.408, 4.97, 9.174], [4.184, 5.686, 7.942], [3.866, 7.915, 11.69], [8.884, 2.545, 8.166], [4.571, 6.675, 5.545], [6.017, 2.934, 6.308], [1.333, 4.062, 6.549], [7.191, 1.531, 11.495], [2.52, 8.713, 12.151], [6.617, 6.068, 13.95], [5.116, 8.898, 11.844], [9.097, 10.41, 7.525], [3.294, 6.363, 14.418], [2.568, 8.235, 5.564], [4.096, 0.829, 12.037], [8.727, 3.839, 7.193], [0.32, 9.873, 11.867], [7.041, 1.17, 9.875], [7.56, 3.459, 6.104], [8.056, 5.434, 14.372], [10.188, 4.301, 6.556], [6.181, 2.751, 11.735], [1.618, 2.688, 5.715], [0.97, 7.788, 8.917], [1.944, 6.436, 8.888], [0.856, 10.423, 10.439], [4.386, 8.223, 7.641], [3.272, 5.895, 17.445], [6.209, 0.022, 7.56], [9.989, 0.623, 9.889], [0.701, 8.116, 7.383], [10.209, 9.089, 5.364], [0.296, 4.758, 10.227], [3.596, 1.409, 10.608], [6.171, 10.5, 5.93], [0.667, 1.459, 7.82], [8.231, 5.721, 10.572], [4.869, 4.891, 12.025], [4.018, 7.291, 10.189], [5.818, 1.536, 5.469], [7.659, 10.104, 5.355], [1.819, 3.884, 8.071], [4.148, 8.184, 6.019], [5.887, 1.155, 8.67], [1.2, 8.951, 6.078], [4.926, 4.071, 5.916], [9.696, 1.158, 8.411], [5.078, 9.391, 5.429], [7.732, 3.913, 14.837], [5.24, 3.807, 10.975], [1.77, 10.483, 6.09], [5.759, 2.565, 7.879], [1.511, 4.278, 18.825], [4.331, 2.525, 22.221], [0.331, 9.529, 20.633], [6.774, 4.279, 18.905], [3.886, 9.679, 16.797], [5.413, 9.598, 18.464], [6.997, 7.775, 21.118], [9.529, 4.244, 19.221], [4.334, 6.024, 22.22], [3.188, 0.776, 22.643], [9.4, 7.847, 18.665], [5.63, 7.774, 22.591], [4.22, 7.903, 18.64], [0.333, 6.027, 20.633], [5.581, 9.528, 20.634], [2.879, 2.942, 16.773], [0.378, 4.275, 22.588], [8.107, 2.525, 20.829], [8.109, 6.026, 20.828], [2.678, 0.903, 17.381], [6.702, 7.714, 18.948], [4.743, 9.981, 14.223], [6.2, 1.932, 16.772], [5.157, 6.017, 18.517], [0.771, 1.694, 16.546], [1.506, 0.898, 18.985], [8.437, 4.276, 22.641], [10.465, 5.93, 18.514], [5.578, 2.527, 20.634], [3.189, 7.776, 22.642], [1.391, 9.726, 16.999], [1.462, 7.83, 19.01], [0.328, 2.524, 20.63], [9.583, 2.524, 22.217], [3.187, 4.276, 22.645], [6.148, 6.424, 16.746], [5.629, 4.274, 22.59], [9.586, 9.524, 22.221], [6.78, 0.77, 18.998], [9.582, 6.024, 22.218], [0.381, 0.776, 22.59], [9.13, 2.782, 13.89], [1.746, 4.276, 21.117], [2.859, 9.526, 20.831], [0.154, 6.3, 14.924], [5.582, 6.025, 20.633], [6.819, 9.482, 17.033], [1.991, 5.405, 14.519], [0.756, 6.945, 16.72], [8.44, 0.777, 22.645], [4.333, 9.526, 22.22], [6.996, 0.776, 21.119], [9.446, 0.685, 18.582], [0.026, 9.485, 18.549], [7.917, 7.62, 17.26], [8.62, 5.74, 17.641], [2.856, 2.526, 20.832], [2.86, 6.024, 20.831], [5.549, 2.556, 18.519], [5.629, 0.777, 22.592], [1.746, 0.775, 21.116], [2.631, 7.811, 17.342], [4.23, 0.918, 18.635], [8.108, 9.526, 20.837], [1.748, 7.776, 21.116], [4.279, 4.124, 18.696], [8.439, 7.773, 22.644], [0.38, 7.777, 22.589], [6.995, 4.276, 21.116], [8.624, 2.792, 17.532], [7.861, 0.919, 17.103], [10.397, 2.561, 18.55], [8.628, 6.694, 15.307], [9.392, 9.494, 16.586], [3.243, 7.777, 15.257], [9.69, 5.988, 10.305], [3.916, 6.841, 12.955], [4.062, 9.228, 15.289], [0.045, 0.108, 15.647], [9.007, 1.162, 15.182], [2.023, 1.052, 10.499], [4.522, 5.39, 14.788], [2.897, 4.362, 17.982], [8.247, 4.27, 18.215], [5.817, 5.93, 15.365], [0.252, 4.448, 16.326], [9.466, 5.073, 13.594], [5.238, 5.627, 13.227], [1.44, 3.42, 15.578], [0.619, 2.782, 14.108]]}, "structure_after_r2SCAN": {"cell_angstrom": [10.5, 10.5, 28.0], "elements": "Si O Si O O Si Si O Si O O O O Si O Si O O O O Si O Si O O Si Si Si O O O O Si O O Si O O O Si O O O Si O Si O O O O O O O Si Si O O O O O O O Si Si Si O Si O O Si O O O Hf O O O Hf Hf O Hf O O O O O O O O O O Hf O O O Hf O O O Hf O O O O O Hf O O O Hf O Hf O Hf Hf O Hf O O O O O Hf Hf O Hf Hf O O O Hf O Hf Hf O O Hf O O O Hf O Hf Hf O O O Be O Be Ti O O O Be Be Be O O Be Ti O", "tags": "000011000110111111111010000111101010110101001101010011001110000000001100122111212212122122211111112122112221221221221211122211112212211221222111111111111111111111", "positions_angstrom": [[4.75, 7.036, 8.702], [2.42, 5.132, 5.956], [0.911, 1.338, 6.221], [9.968, 1.146, 5.452], [8.753, 2.142, 11.987], [7.214, 5.531, 9.364], [4.015, 5.354, 6.333], [6.361, 6.863, 8.912], [9.177, 10.267, 5.885], [10.212, 7.306, 9.749], [6.89, 0.352, 12.349], [8.077, 5.046, 8.054], [1.439, 10.246, 14.106], [5.386, 10.298, 12.572], [6.074, 4.423, 9.694], [1.373, 9.152, 12.889], [3.907, 3.024, 10.533], [0.867, 7.781, 13.539], [4.486, 0.77, 9.386], [1.525, 9.204, 9.509], [1.389, 4.967, 9.169], [4.184, 5.686, 7.942], [4.027, 8.012, 11.595], [8.884, 2.545, 8.166], [4.571, 6.675, 5.545], [6.017, 2.934, 6.308], [1.333, 4.062, 6.549], [7.338, 1.589, 11.401], [2.726, 8.869, 12.03], [6.869, 6.221, 13.714], [5.311, 8.958, 11.637], [9.097, 10.41, 7.525], [3.557, 6.463, 14.306], [2.568, 8.235, 5.564], [4.26, 0.844, 12.017], [8.727, 3.839, 7.193], [0.391, 9.834, 11.818], [7.094, 1.193, 9.808], [7.56, 3.459, 6.104], [8.321, 5.59, 14.106], [10.188, 4.301, 6.556], [6.282, 2.754, 11.694], [1.618, 2.688, 5.715], [0.97, 7.788, 8.917], [1.934, 6.427, 8.881], [0.904, 10.428, 10.402], [4.386, 8.223, 7.641], [3.582, 6.077, 17.232], [6.209, 0.022, 7.56], [10.024, 0.622, 9.881], [0.701, 8.116, 7.383], [10.209, 9.089, 5.364], [0.259, 4.754, 10.202], [3.652, 1.412, 10.628], [6.171, 10.5, 5.93], [0.667, 1.459, 7.82], [8.224, 5.736, 10.574], [4.976, 4.889, 12.016], [4.025, 7.293, 10.15], [5.818, 1.536, 5.469], [7.659, 10.104, 5.355], [1.819, 3.884, 8.071], [4.148, 8.184, 6.019], [5.887, 1.155, 8.67], [1.2, 8.951, 6.078], [4.926, 4.071, 5.916], [9.696, 1.158, 8.411], [5.078, 9.391, 5.429], [7.995, 4.074, 14.591], [5.304, 3.797, 10.962], [1.77, 10.483, 6.09], [5.759, 2.565, 7.879], [1.802, 4.482, 18.56], [4.649, 2.734, 21.991], [0.648, 9.738, 20.403], [7.086, 4.49, 18.67], [4.172, 9.814, 16.617], [5.719, 9.784, 18.245], [7.315, 7.984, 20.889], [9.822, 4.44, 19.011], [4.651, 6.233, 21.99], [3.506, 0.985, 22.413], [9.674, 8.057, 18.46], [5.948, 7.983, 22.361], [4.519, 8.079, 18.465], [0.651, 6.236, 20.403], [5.899, 9.737, 20.405], [3.15, 3.118, 16.535], [0.696, 4.484, 22.358], [8.425, 2.734, 20.6], [8.427, 6.234, 20.598], [2.974, 1.078, 17.157], [7.007, 7.917, 18.717], [5.069, 9.941, 14.083], [6.506, 2.145, 16.53], [5.46, 6.202, 18.302], [1.077, 1.838, 16.298], [1.82, 1.11, 18.756], [8.755, 4.484, 22.411], [10.732, 6.151, 18.342], [5.896, 2.735, 20.404], [3.507, 7.985, 22.412], [1.68, 9.892, 16.804], [1.735, 8.022, 18.805], [0.646, 2.733, 20.4], [9.9, 2.733, 21.988], [3.504, 4.485, 22.416], [6.442, 6.652, 16.529], [5.946, 4.483, 22.36], [9.903, 9.733, 21.991], [7.089, 0.979, 18.765], [9.9, 6.233, 21.988], [0.699, 0.985, 22.36], [9.406, 2.947, 13.658], [2.064, 4.484, 20.887], [3.177, 9.735, 20.601], [0.413, 6.36, 14.8], [5.899, 6.234, 20.403], [7.117, 9.686, 16.815], [2.276, 5.478, 14.373], [1.05, 7.042, 16.555], [8.757, 0.986, 22.415], [4.651, 9.735, 21.99], [7.314, 0.984, 20.89], [9.762, 0.887, 18.319], [0.311, 9.681, 18.338], [8.218, 7.829, 17.025], [8.933, 5.944, 17.409], [3.174, 2.735, 20.602], [3.178, 6.233, 20.601], [5.861, 2.758, 18.286], [5.947, 0.986, 22.362], [2.063, 0.984, 20.886], [2.927, 7.977, 17.183], [4.543, 1.119, 18.381], [8.426, 9.735, 20.607], [2.065, 7.984, 20.887], [4.575, 4.297, 18.453], [8.756, 7.982, 22.415], [0.698, 7.986, 22.359], [7.313, 4.484, 20.887], [8.933, 2.999, 17.304], [8.155, 1.134, 16.861], [10.707, 2.78, 18.312], [8.893, 6.832, 15.061], [9.682, 9.641, 16.351], [3.493, 7.886, 15.114], [9.685, 6.001, 10.315], [4.115, 6.948, 12.838], [4.337, 9.274, 15.149], [0.323, 0.276, 15.447], [9.294, 1.351, 14.97], [2.079, 1.046, 10.538], [4.816, 5.532, 14.675], [3.196, 4.539, 17.724], [8.56, 4.472, 17.981], [6.118, 6.13, 15.167], [0.476, 4.503, 16.003], [9.733, 5.216, 13.335], [5.474, 5.704, 13.11], [1.738, 3.541, 15.277], [0.911, 2.884, 13.816]]}, "run_times": ["melt and quench of 2 cells with the learned potential PET-MAD, 64 runs (162 atoms): 3,351 to 7,059 s each on 4 vCPUs (AMD EPYC).", "r²SCAN relaxation, 128 runs (162 atoms): 124 to 1,234 s each on 16 vCPUs (AMD EPYC, Intel Xeon).", "HSE06 single point, 4 runs (162 atoms): 381 to 1,154 s each on 16 vCPUs (AMD EPYC, Intel Xeon)."]}